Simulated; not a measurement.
{"material": "amorphous SiO₂/largely crystalline HfO₂ with an oxide layer of 75% Pr and 25% Gd", "family": "dipole layers between amorphous silica and largely crystalline hafnia", "design": {"dopant": "Pr", "codopant": "Gd", "share": 25}, "added_cations_1e14_per_cm2": {"Gd": 1.81, "Pr": 5.44}, "method": "Learned potentials made this structure. NEP89 quenched the two films, and PET-MAD relaxed them, and then, with every mass set to 25 u, melted the middle of the stack at 5000 K, held it at 3200 K for 4.5 ps, cooled it to 1400 K in 9 ps and then to 100 K, and relaxed it. r²SCAN in VASP at 420 eV (PAW, Γ point, dipole correction) then relaxed it for up to 12 steps, towards 0.12 eV/Å. Atoms tagged 0 stayed where the potentials put them, and those tagged 2 moved as one body. A threshold shift is the vacuum step of a blank, which is the same stack with a layer of HfO₂, less this stack's. The learned potential is poor for open 4f shells, so it melted Y in place of Gd, and only the DFT relaxation tells the two apart. There Gd is trivalent, with its 4f electrons held in the core, so their levels are left out of the gap. The learned potential is poor for open 4f shells, so it melted La in place of Pr, and only the DFT relaxation tells the two apart. There Pr is trivalent, with its 4f electrons held in the core, so their levels are left out of the gap. Our DFT code has no PAW file of Eu, Gd or Yb with 4f in the core, so VASP calculated these cells. The undoped ones are our DFT code's.", "check_against_measurements": "This method missed its check: for six elements, differences between mean shifts were 0.32 V off, where 0.25 was allowed and predicting no change gives 0.44. That supports a large change's direction, and not its size. The other quantities are unchecked. Measured with Gd alone, in other stacks: about −0.35 V from a cap of unknown dose, though +0.11 V without the gate's silicon overlayer (Caraveo-Frescas et al., Applied Physics Letters, 2012). No measured shift was compared for Pr.", "limits": "There is no silicon channel, gate metal or fixed charge, and the layer was put at the interface by hand. The potentials have no explicit long-range electrostatics. PET-MAD's energies favour large dipoles more than r²SCAN's do, so it probably exaggerates differences between layers. The slab's free faces can set its gap. The melt's height is fixed by an assumed volume for each oxide, which the added thickness mostly repeats.", "note": "This is one small glass. Its step scatters from glass to glass by 0.6 to 1.2 V, depending on the layer, so only the mean of many is a prediction. A state's shares are of its weight inside VASP's PAW spheres, and another division would give other shares.", "caution": "Some of these results are doubtful; see the notes after them.", "zero_of_the_shifts": "The blank only adds HfO₂ to HfO₂, which should shift nothing, yet its vacuum step lies 0.26 ± 0.05 V from that of the stack with no layer, for an unknown cause. So the zero of these shifts is unsure by about that much, and those from the blank were mostly more negative than the measured ones.", "threshold_shift_of_all_cells_V": {"mean": -0.551, "standard_error": 0.065, "cells": 128, "mean_from_the_stack_with_no_layer": -0.287}, "r2SCAN": {"vacuum_step_hafnia_less_silica_eV": -1.209, "slab_gap_eV": 4.137, "highest_filled_state_shares": {"O": 0.9, "Si": 0.0, "Hf": 0.0, "Gd": 0.07, "Pr": 0.02}, "lowest_empty_state_shares": {"O": 0.14, "Si": 0.0, "Hf": 0.86, "Gd": 0.0, "Pr": 0.0}, "threshold_shift_V": -0.341, "largest_force_left_eV_per_angstrom": 0.904, "dopants": {"Gd": {"effective_coordination_number": 5.22, "oxygen_bond_angstrom": 2.274, "share_of_its_oxygens_on_Si": 0.44, "share_of_its_oxygens_on_Hf": 0.44}, "Pr": {"effective_coordination_number": 5.53, "oxygen_bond_angstrom": 2.4, "share_of_its_oxygens_on_Si": 0.38, "share_of_its_oxygens_on_Hf": 0.54}}, "Si_O_Si_bridges": 44, "oxygens_on_one_Si": 9, "O_O_bonds": 0}, "structure_from_the_learned_potentials": {"cell_angstrom": [10.5, 10.5, 29.0], "elements": "O O Si O O O O O O O Si O O O Si Si O O Si Si O O Si Si O O Si O Si Si O Si Si Si Si Si O Si Si O Si O Si O O O O O Si O O O O O O Si O O O O O O O Si O O Si O O O O O Hf O O Hf O O O O O Hf Hf Hf O Hf O O O O Hf O O O Hf O O Hf Hf O O O O O O O Hf O O O Hf Hf Hf O O O O O O O O Hf O O O Hf Hf Hf O Hf O Hf O O Hf O O O O Hf Hf Hf O O O Gd O Pr Pr Pr O O O O O O O Pr O Pr Pr O Gd O", "tags": "01011101001011010000100101111100011100000000010100001111011111011111100021121221221111222221221111221121121221112112212122112112122221121122122111111111111111111111", "positions_angstrom": [[8.918, 8.432, 8.199], [3.157, 10.33, 12.067], [9.775, 1.052, 6.965], [7.806, 10.125, 10.023], [9.717, 8.488, 10.957], [5.516, 0.752, 10.917], [4.837, 8.443, 7.797], [0.708, 6.881, 12.74], [6.283, 1.078, 8.413], [0.777, 1.049, 6.378], [5.533, 8.25, 13.014], [5.702, 6.305, 5.368], [0.876, 0.346, 10.84], [5.02, 6.714, 9.827], [7.134, 6.383, 6.241], [1.577, 0.124, 12.264], [3.78, 4.45, 5.113], [2.109, 9.531, 5.253], [1.842, 8.138, 6.094], [5.511, 2.351, 7.767], [4.224, 8.12, 13.96], [2.535, 3.349, 7.067], [4.111, 5.93, 5.764], [7.948, 3.927, 10.251], [6.579, 3.515, 7.544], [9.14, 7.983, 13.657], [0.528, 1.411, 9.685], [0.961, 4.026, 12.215], [10.29, 8.181, 12.499], [8.531, 8.638, 9.818], [4.159, 5.885, 7.388], [8.142, 3.76, 7.266], [2.794, 3.078, 8.636], [3.128, 2.322, 13.407], [2.43, 4.183, 11.401], [10.071, 3.205, 11.909], [8.94, 2.442, 6.666], [2.239, 0.499, 5.951], [9.228, 8.556, 6.608], [8.087, 7.658, 5.839], [5.133, 6.892, 8.231], [8.111, 5.044, 6.241], [3.501, 2.99, 5.803], [4.367, 2.756, 8.836], [4.866, 2.257, 6.293], [10.36, 2.643, 10.418], [2.849, 6.98, 5.445], [6.718, 4.948, 10.5], [3.508, 9.333, 8.126], [3.264, 0.193, 7.232], [6.653, 6.576, 7.783], [2.259, 8.384, 7.663], [7.48, 7.495, 10.26], [3.228, 2.793, 11.853], [3.198, 5.428, 11.987], [4.351, 10.103, 11.016], [0.204, 7.961, 6.151], [2.356, 4.176, 9.758], [7.455, 2.348, 10.424], [6.087, 6.785, 12.416], [5.175, 8.86, 11.555], [1.75, 1.319, 13.412], [8.663, 4.085, 8.777], [6.828, 0.919, 9.931], [3.59, 9.798, 9.642], [8.894, 4.288, 11.535], [6.325, 6.498, 10.802], [1.917, 1.769, 8.985], [4.353, 1.478, 14.027], [9.102, 10.183, 6.356], [2.8, 1.732, 5.02], [9.939, 0.973, 8.585], [10.37, 7.936, 23.553], [5.16, 10.281, 20.304], [7.021, 10.291, 18.336], [6.87, 2.688, 23.556], [1.609, 5.172, 20.352], [1.623, 3.981, 23.927], [3.37, 1.212, 22.166], [4.974, 7.743, 19.652], [10.368, 9.187, 21.97], [3.37, 2.686, 23.553], [5.206, 0.872, 18.519], [10.32, 9.149, 19.737], [2.08, 1.547, 16.57], [8.588, 6.574, 18.298], [8.62, 1.542, 23.98], [3.37, 6.463, 22.168], [6.871, 6.462, 22.167], [8.619, 9.231, 23.928], [8.62, 5.35, 22.455], [6.823, 7.709, 17.868], [10.371, 6.465, 22.164], [1.619, 1.54, 23.978], [1.826, 1.111, 18.471], [3.695, 4.992, 18.131], [1.635, 7.995, 19.295], [10.366, 4.147, 19.804], [3.37, 7.937, 23.555], [5.12, 1.54, 23.979], [1.65, 10.358, 20.324], [9.929, 5.064, 18.114], [10.37, 1.214, 22.167], [3.766, 2.272, 18.894], [3.549, 7.749, 17.135], [5.121, 6.79, 23.98], [5.024, 6.469, 17.632], [6.869, 9.186, 21.971], [10.369, 3.938, 21.973], [8.668, 10.393, 20.34], [6.78, 8.839, 19.762], [8.515, 1.245, 18.704], [6.872, 7.935, 23.554], [8.571, 7.897, 19.915], [0.708, 9.486, 12.973], [5.116, 3.981, 23.928], [8.617, 3.982, 23.93], [1.294, 6.333, 15.681], [6.87, 1.213, 22.168], [6.584, 2.353, 18.775], [8.622, 6.79, 23.98], [5.12, 0.1, 22.455], [1.345, 2.841, 19.344], [10.399, 0.272, 18.436], [3.37, 3.937, 21.97], [3.231, 4.042, 19.786], [6.98, 4.007, 19.871], [1.619, 0.101, 22.452], [5.128, 4.743, 20.35], [5.12, 5.351, 22.455], [5.119, 9.231, 23.928], [8.619, 0.102, 22.455], [6.87, 3.936, 21.972], [8.554, 6.392, 16.129], [3.332, 8.905, 19.875], [1.618, 9.231, 23.926], [9.066, 2.301, 17.138], [8.562, 5.296, 20.307], [3.37, 9.185, 21.97], [10.37, 2.686, 23.556], [1.462, 7.658, 17.149], [1.619, 5.351, 22.455], [1.619, 6.79, 23.98], [1.443, 9.267, 16.134], [9.629, 3.94, 14.915], [10.046, 5.976, 14.443], [2.907, 3.589, 14.401], [8.018, 8.75, 15.593], [6.946, 1.396, 13.784], [3.501, 10.008, 15.576], [5.087, 0.882, 16.571], [9.519, 2.097, 12.925], [4.98, 5.604, 15.873], [8.467, 0.404, 15.086], [9.996, 8.056, 17.867], [6.53, 3.049, 15.239], [8.81, 2.777, 19.945], [10.412, 1.76, 15.201], [6.927, 5.116, 18.164], [3.105, 6.093, 14.094], [4.383, 3.243, 16.197], [6.499, 9.254, 13.851], [8.068, 4.088, 16.364], [3.395, 10.206, 18.326]]}, "structure_after_r2SCAN": {"cell_angstrom": [10.5, 10.5, 29.0], "elements": "O O Si O O O O O O O Si O O O Si Si O O Si Si O O Si Si O O Si O Si Si O Si Si Si Si Si O Si Si O Si O Si O O O O O Si O O O O O O Si O O O O O O O Si O O Si O O O O O Hf O O Hf O O O O O Hf Hf Hf O Hf O O O O Hf O O O Hf O O Hf Hf O O O O O O O Hf O O O Hf Hf Hf O O O O O O O O Hf O O O Hf Hf Hf O Hf O Hf O O Hf O O O O Hf Hf Hf O O O Gd O Pr Pr Pr O O O O O O O Pr O Pr Pr O Gd O", "tags": "01011101001011010000100101111100011100000000010100001111011111011111100021121221221111222221221111221121121221112112212122112112122221121122122111111111111111111111", "positions_angstrom": [[8.918, 8.432, 8.199], [3.223, 9.942, 12.084], [9.775, 1.052, 6.965], [7.677, 10.027, 9.982], [9.682, 8.674, 10.857], [5.501, 0.709, 10.92], [4.837, 8.443, 7.797], [0.86, 6.905, 12.012], [6.283, 1.078, 8.413], [0.777, 1.049, 6.378], [5.824, 8.075, 12.886], [5.702, 6.305, 5.368], [1.054, 0.171, 10.652], [5.074, 6.656, 9.82], [7.134, 6.383, 6.241], [1.67, -0.039, 12.098], [3.78, 4.45, 5.113], [2.109, 9.531, 5.253], [1.842, 8.138, 6.094], [5.511, 2.351, 7.767], [4.537, 7.924, 13.848], [2.535, 3.349, 7.067], [4.111, 5.93, 5.764], [8.027, 3.8, 10.271], [6.579, 3.515, 7.544], [9.433, 7.678, 13.439], [0.537, 1.38, 9.701], [1.018, 4.014, 12.164], [10.401, 8.137, 12.216], [8.492, 8.612, 9.77], [4.159, 5.885, 7.388], [8.142, 3.76, 7.266], [2.794, 3.078, 8.636], [3.303, 2.189, 13.086], [2.459, 4.195, 11.304], [10.07, 3.059, 12.159], [8.94, 2.442, 6.666], [2.239, 0.499, 5.951], [9.228, 8.556, 6.608], [8.087, 7.658, 5.839], [5.133, 6.892, 8.231], [8.111, 5.044, 6.241], [3.501, 2.99, 5.803], [4.367, 2.756, 8.836], [4.866, 2.257, 6.293], [10.41, 2.508, 10.605], [2.849, 6.98, 5.445], [6.755, 4.791, 10.444], [3.508, 9.333, 8.126], [3.264, 0.193, 7.232], [6.653, 6.576, 7.783], [2.259, 8.384, 7.663], [7.586, 7.353, 10.233], [3.252, 2.74, 11.571], [3.339, 5.334, 11.963], [4.45, 9.958, 11.017], [0.204, 7.961, 6.151], [2.34, 4.249, 9.671], [7.522, 2.232, 10.42], [6.206, 6.569, 12.329], [5.433, 8.795, 11.494], [1.893, 1.245, 13.114], [8.663, 4.085, 8.777], [6.798, 0.874, 9.919], [3.662, 9.752, 9.647], [8.891, 4.112, 11.619], [6.414, 6.34, 10.7], [1.887, 1.8, 8.96], [4.521, 1.268, 13.583], [9.102, 10.183, 6.356], [2.8, 1.732, 5.02], [9.939, 0.973, 8.585], [10.888, 7.498, 22.833], [5.681, 9.838, 19.616], [7.518, 9.826, 17.631], [7.388, 2.25, 22.835], [2.156, 4.678, 19.689], [2.141, 3.544, 23.207], [3.888, 0.775, 21.446], [5.56, 7.291, 19.212], [10.886, 8.75, 21.249], [3.888, 2.249, 22.833], [5.716, 0.356, 17.835], [10.763, 8.822, 19.074], [2.487, 1.185, 15.965], [9.178, 6.128, 17.799], [9.138, 1.104, 23.259], [3.888, 6.026, 21.447], [7.389, 6.025, 21.447], [9.136, 8.793, 23.207], [9.138, 4.913, 21.734], [7.336, 7.236, 17.404], [10.889, 6.028, 21.443], [2.137, 1.102, 23.257], [2.335, 0.629, 17.85], [4.129, 4.394, 17.462], [1.971, 7.577, 18.891], [10.92, 3.723, 19.098], [3.888, 7.499, 22.834], [5.638, 1.103, 23.259], [2.161, 9.961, 19.604], [10.854, 5.053, 17.644], [10.888, 0.776, 21.447], [4.259, 1.754, 18.22], [3.932, 7.09, 17.224], [5.639, 6.353, 23.259], [5.566, 5.884, 17.476], [7.387, 8.748, 21.251], [10.887, 3.5, 21.253], [9.1, 10.039, 19.606], [7.33, 8.437, 19.148], [8.973, 0.897, 17.863], [7.389, 7.498, 22.834], [9.112, 7.484, 19.371], [0.734, 9.435, 12.89], [5.634, 3.544, 23.208], [9.135, 3.545, 23.209], [1.926, 6.044, 15.119], [7.388, 0.776, 21.447], [7.02, 1.89, 18.11], [9.14, 6.352, 23.259], [5.638, -0.337, 21.734], [1.858, 2.403, 18.646], [10.842, 0.028, 17.729], [3.888, 3.499, 21.249], [3.708, 3.496, 19.13], [7.548, 3.485, 19.192], [2.137, -0.337, 21.732], [5.65, 4.393, 19.56], [5.638, 4.913, 21.735], [5.637, 8.793, 23.207], [9.137, -0.336, 21.734], [7.388, 3.498, 21.251], [9.163, 6.037, 15.678], [3.824, 8.349, 19.113], [2.136, 8.794, 23.205], [9.468, 2.444, 16.644], [9.135, 4.82, 19.609], [3.888, 8.748, 21.25], [10.888, 2.249, 22.835], [1.859, 7.095, 16.81], [2.137, 4.914, 21.735], [2.137, 6.353, 23.259], [1.983, 8.807, 16.008], [9.833, 3.627, 13.942], [10.73, 5.741, 13.785], [3.204, 3.387, 14.163], [8.441, 8.362, 15.428], [7.341, 0.901, 13.551], [3.743, 9.816, 14.975], [5.586, 0.456, 15.876], [9.528, 1.586, 12.762], [5.73, 5.277, 15.587], [8.818, 0.164, 15.268], [10.387, 7.778, 17.296], [6.749, 2.755, 14.591], [9.315, 2.311, 19.258], [10.688, 1.478, 14.911], [7.527, 4.691, 17.608], [3.928, 5.721, 14.027], [4.759, 2.744, 15.754], [6.884, 8.962, 13.7], [8.207, 4.005, 15.479], [3.941, 9.75, 17.639]]}, "notes_on_the_results": {"known_limit": "Where our DFT code holds a lanthanide's 4f shell in the core, it uses pslibrary's PAW files with an added f projector. That projector was set by agreement with VASP, so a repeat in VASP isn't wholly independent. "}, "run_times": ["melt and quench of 2 cells with the learned potential PET-MAD, 64 runs (164 atoms): 1,934 to 5,823 s each on 4 vCPUs (AMD EPYC, Intel Xeon).", "r²SCAN relaxation in VASP, 128 runs (164 atoms): 898 to 4,539 s each on 16 vCPUs (AMD EPYC, Intel Xeon).", "HSE06 single point in VASP, 4 runs (164 atoms): 1,324 to 2,390 s each on 16 vCPUs (AMD EPYC, Intel Xeon)."]}